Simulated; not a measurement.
{"formula": "NiCoV4O12", "space_group": "P1", "property": "relaxed structure and formation energy", "method": {"name": "r²SCAN+U (U = 2.4 eV on Ni, 2.3 eV on Co and 1 eV on V)", "program": "dft", "known_error": "On oxides and halides with a U in our tests, it missed measured formation enthalpies by 0.03 eV per atom and volumes by 1% on average. Its competing phases and elements may have used any of our builds. Put on one zero, their energies agreed within 0.13 meV per atom in nine of ten, but about one magnetic run in fifty ended in another state."}, "notes": ["A learned potential took the relaxation's first steps, and DFT finished it. No distortion of lower symmetry was looked for, except any that an order of spins or orbitals brings, so the crystal may be unstable against one.", "The hull is built from a list of measured and predicted phases of these elements, in the same method. Most of those were relaxed by a learned potential and then loosely by DFT, which in a few left the potential's cell as it was.", "The energies of the metals with a U, and of O₂, F₂ and Cl₂, each have a shift that is fitted to measured formation enthalpies.", "A label such as V1 counts that element's sites, in the structure's order.", "The formation energy is relative to Ni's fitted energy, Co's fitted energy, V's fitted energy and O₂'s fitted energy.", "Our list of phases has no other structure of this formula, so none was compared.", "In our tests on oxides, the gap in r²SCAN with a U missed measured ones by 0.5 eV on average, and was about as often too wide as too narrow.", "r²SCAN+U can choose the wrong magnetic order, or give one to a crystal that really has none.", "With a U, an order of the d orbitals can distort a crystal far more than it really does."], "caution": "Some of these results are doubtful; see the notes after them.", "values": {"formation_energy_eV_per_atom": -2.117, "energy_above_hull_meV_per_atom": 0, "band_gap_eV": 2.38, "gap_is_direct": false, "least_direct_gap_eV": 2.44, "density_g_per_cm3": 3.58, "volume_Å3_per_atom": 13.24, "magnetic_order": "ferromagnetic", "kind_of_order_is_decided_in_this_method": false, "net_moment_μB_per_formula_unit": 5.0, "dimensions_of_bonding": 3, "is_polar": true, "nearest_neighbours_Å": {"V–O": 1.64, "Ni–O": 2.02, "Co–O": 2.03}, "neighbours": {"Ni": "6 O at 2.02 to 2.11 Å [NiO₆ octahedron, angles 80 to 99°]", "Co": "6 O at 2.03 to 2.16 Å [CoO₆ octahedron, angles 79 to 101°]", "V1, V2, V3 and V4": "4 O at 1.64 to 1.77 Å [VO₄ tetrahedron]", "O1 and O12": "1 V at 1.64 Å and 1 Ni at 2.02 Å (V–O–Ni 149 to 150°)", "O2, O5, O8 and O11": "1 V at 1.69 Å, 1 Ni at 2.08 to 2.11 Å and 1 Co at 2.10 to 2.16 Å", "O3, O4, O9 and O10": "2 V at 1.76 to 1.77 Å (139 to 141° apart)", "O6 and O7": "1 V at 1.64 Å and 1 Co at 2.03 Å (V–O–Co 148°)"}, "shortest_distances_of_other_pairs_Å": {"Ni–Co": 3.24, "V–V": 3.3, "Ni–V": 3.31, "Co–V": 3.32}, "lowest_mixture_of_other_formulas": [{"formula": "CoV2O6", "space_group": "C2/m", "share_of_atoms": 0.5, "formation_energy_eV_per_atom": -2.125, "structure_is_from": "the Materials Project"}, {"formula": "NiV2O6", "space_group": "P-1", "share_of_atoms": 0.5, "formation_energy_eV_per_atom": -2.107, "structure_is_from": "the Materials Project"}], "energy_above_that_mixture_meV_per_atom": -1}, "structure": {"cell": {"a": 5.764, "b": 6.669, "c": 6.68, "alpha": 83.71, "beta": 74.64, "gamma": 74.41}, "sites": [["Ni", "1a", 0, 0, 0], ["Co", "1a", 0.4986, 0.1683, 0.8318], ["V", "1a", 0.008, 0.8795, 0.5273], ["V", "1a", 0.4943, 0.2857, 0.3044], ["V", "1a", 0.5063, 0.6967, 0.711], ["V", "1a", 0.9907, 0.4718, 0.1236], ["O", "1a", 0.0267, 0.9965, 0.2958], ["O", "1a", 0.1058, 0.2803, 0.9519], ["O", "1a", 0.1952, 0.4321, 0.2882], ["O", "1a", 0.3054, 0.7298, 0.5448], ["O", "1a", 0.384, 0.8893, 0.8814], ["O", "1a", 0.4777, 0.165, 0.5341], ["O", "1a", 0.5271, 0.4655, 0.8295], ["O", "1a", 0.6135, 0.1167, 0.1107], ["O", "1a", 0.6935, 0.4533, 0.2707], ["O", "1a", 0.8043, 0.7149, 0.5659], ["O", "1a", 0.8948, 0.0501, 0.7195], ["O", "1a", 0.9716, 0.7039, 0.0074]], "relaxed_in": "r²SCAN+U (U = 2.4 eV on Ni, 2.3 eV on Co and 1 eV on V)", "before_relaxation": {"source": "a calculated one from the Materials Project", "space_group": "C2", "cell": {"a": 10.091, "b": 9.111, "c": 5.874, "beta": 110.85}, "sites": [["Ni", "2a", 0, 0, 0], ["Co", "2b", 0, 0.1688, 0.5], ["V", "4c", 0.2032, 0.4949, 0.4957], ["V", "4c", 0.2032, 0.6765, 0.9945], ["O", "4c", 0.1143, 0.0077, 0.3849], ["O", "4c", 0.1149, 0.1632, 0.89], ["O", "4c", 0.138, 0.5963, 0.6959], ["O", "4c", 0.1394, 0.5749, 0.1969], ["O", "4c", 0.1458, 0.3211, 0.4795], ["O", "4c", 0.146, 0.8506, 0.9761]]}}, "notes_on_the_results": {"notes": ["The crystal's structure is within 0.1 Å of space group C2.", "The crystal's relaxation began in space group C2 with 18 atoms in the primitive cell, and didn't keep that symmetry.", "Through its 6 O, Ni shares edges with 2 Co, and corners with 6 V. Through its 6 O, Co shares edges with 2 Ni, and corners with 6 V. Through their 4 O, V1 and V4 each share corners with 2 Ni, 1 Co and 2 V (V–O–V 139 to 141°). Through their 4 O, V2 and V3 each share corners with 1 Ni, 2 Co and 2 V (V–O–V 139 to 141°).", "The CoV₂O₆ in the mixture lies 2 meV per atom below a measured form, which is in space group P-1 (COD 2002873).", "The magnetic order is undecided, since the lowest states are too close to rank with confidence.", "The gap depends on the order: in r²SCAN+U and on the same k-points, another state, with opposed spins and no net moment, has a gap that is 0.08 eV wider.", "Occupations of the d shells' natural orbitals, out of 1 for each spin, with U = 2.3 eV on Co and 2.4 eV on Ni and 1 eV on V: Ni, majority 1.00 × 2, 0.99 × 2, 0.98 and minority 0.99 × 3, 0.13, 0.12; Co, majority 1.00, 0.99 × 2, 0.98 × 2 and minority 0.98 × 2, 0.12, 0.10, 0.04; V3, majority 0.37, 0.36, 0.33, 0.30, 0.29 and minority 0.36, 0.35, 0.32, 0.28, 0.26; V2, majority 0.37, 0.36, 0.33, 0.30, 0.29 and minority 0.36, 0.35, 0.32, 0.28, 0.26. Other sites are left out.", "The electrons with a U may settle in several states, and this is the lowest that a search found in this cell. The orbitals with a U have less symmetry than the starting structure, and the atoms were free to follow.", "The band gap runs from the top of the valence bands at Γ in the minority spin to the bottom of the conduction bands at a point near k = (0.29, 0.39, 0.41) in the other. The least direct gap within one spin lies at a point near k = (0.24, 0, −0.07). Here k is in the reciprocal axes of the conventional cell."]}, "run_times": {"relaxation_and_ground_state": ["The learned potential PET-OMat, first guess at the structure, which DFT may not use (18 atoms): 9 s on 4 vCPUs (AMD EPYC).", "r²SCAN+U single point, 3 runs (18 atoms, 36 k-points): from 14 s (light settings) to 38 s (spin-polarised) on 4 vCPUs (AMD EPYC), summing to 87 s.", "r²SCAN+U single point, 28 runs (spin-polarised): from 12 s (18 atoms, 36 k-points, light settings) to 3.5 min (72 atoms, 64 k-points) on 16 vCPUs (AMD EPYC), summing to 18 min.", "r²SCAN+U search for the lowest filling of the orbitals, 3 runs (18 atoms, 12 k-points, spin-polarised, light settings): 40 s to 4.2 min each on 4 vCPUs (AMD EPYC), summing to 8.1 min.", "r²SCAN+U relaxation, 6 runs (18 atoms, spin-polarised): from 16 s (36 k-points, 2 steps) to 1.7 min (256 k-points, 3 steps) on 16 vCPUs (AMD EPYC), summing to 5.5 min.", "r²SCAN+U single point with band energies, 3 runs (18 atoms, 256 k-points, spin-polarised): from 53 s (bands at 30 k-points) to 75 s (bands at 156 k-points) on 16 vCPUs (AMD EPYC), summing to 3.1 min.", "Together these used 7.6 vCPU-hours."]}}